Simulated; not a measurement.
{"formula": "Fr3RbSe2", "space_group": "P-4m2", "property": "spin–orbit splittings at the band edges", "method": {"name": "r²SCAN with spin–orbit coupling", "program": "dft", "known_error": "In our tests on 11 semiconductors with no atom heavier than tellurium, r²SCAN's split-off energies were typically 5% under the measured ones (in Carrier and Wei, arXiv:cond-mat/0403409), while its gaps are usually too narrow, and its spin splittings have had only one test against measurement (Sakano et al., arXiv:1205.3005)."}, "notes": ["The bands, and so the gap, were made self-consistent with spin–orbit coupling, with no atom moved.", "Coordinates of k are in the reciprocal axes of the conventional cell.", "The remaining notes are on the crystal's structure and ground state.", "Nearly all the compounds of Fr from which the hull is built are copies of like elements' compounds, so a missing competing phase is likelier than usual.", "The gap in r²SCAN+rVV10 is typically 20 to 30% too narrow, by our tests."], "values": {"r²SCAN_gap_without_the_coupling_eV": 1.66, "r²SCAN_gap_with_the_coupling_eV": 1.64, "valence_top_at": "near k = (0.49, 0.49, 0)", "conduction_bottom_at": "Γ", "valence_spin_splitting_meV": 2, "valence_spin_splitting_coefficient_α_eV_Å": 0.06, "conduction_spin_splitting_meV": 0, "conduction_spin_splitting_coefficient_α_eV_Å": "under 0.05"}, "structure": {"cell": {"a": 5.935, "c": 8.386}, "sites": [["Fr", "1a", 0, 0, 0], ["Fr", "1b", 0.5, 0.5, 0], ["Fr", "1c", 0.5, 0.5, 0.5], ["Rb", "1d", 0, 0, 0.5], ["Se", "2g", 0, 0.5, 0.2583]], "relaxed_in": "r²SCAN+rVV10", "starting_structure": "a guess, made by putting other elements into another crystal's structure, with its cell estimated from like compounds, by learned potentials and a fit to DFT's volumes"}, "ground_state": {"method": "r²SCAN+rVV10", "program": "dft", "energy_above_hull_meV_per_atom": 30, "magnetic_order": "none"}, "notes_on_the_results": {"notes": ["Without the coupling, the valence edge at M has three levels within 105 meV. With it, the second pair of levels there lies 61 meV lower than the first, and the third 176 meV lower. The closest fit to one threefold level has a split-off energy of 126 meV. That doesn't count as a value, since without the coupling another level lies only 102 meV beyond them, and may be among those pairs.", "Without the coupling, the conduction edge isn't a threefold level that lies clear of the other bands, so it gets no split-off energy.", "Spins at the valence edge: the band's two branches lie 1.9 meV apart. The edge lies 0.016 Å⁻¹ from M, where time reversal makes them meet, and under 1 meV higher than the band there. Near M they part by 2αk, with a linear coefficient α of 0.06 eV Å across [0 0 1] and next to nothing along it. The spins turn the opposite way to k as k goes round the point, in Dresselhaus's pattern. Their component along any one axis makes up at most 50% of their squared length, with each direction of k weighted by its splitting squared. Rashba's pattern makes up 0% of the spins' squared length, with the same weights.", "Spins at the conduction edge: the band's two branches lie within 1 meV of each other. Near Γ they have no splitting that is linear in k, or one with a coefficient under 0.05 eV Å."]}, "run_times": {"this_property": ["r²SCAN single point, 2 runs (6 atoms): 13 s (36 k-points) and 30 s (150 k-points) on 4 vCPUs (Intel Xeon).", "r²SCAN single point with band energies, 3 runs (6 atoms, 36 k-points): from 19 s (bands at 12 k-points) to 51 s (bands at 65 k-points) on 4 vCPUs (Intel Xeon), summing to 98 s.", "r²SCAN+SOC single point with band energies (6 atoms, 36 k-points, with a search for the band edges over many further k-points): 2.7 min on 16 vCPUs (Intel Xeon).", "Together these used 53 vCPU-minutes."]}}